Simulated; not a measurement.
{"formula": "Sc2Zr2Co2In5", "space_group": "P2/m", "property": "relaxed structure and formation energy", "method": {"name": "r²SCAN", "program": "dft", "known_error": "On magnetic metals in our tests, it missed measured formation enthalpies by 0.08 eV per atom and volumes by 2% on average. Its competing phases and elements may have used one too. Put on one zero, their energies agreed within 0.13 meV per atom in nine of ten, but about one magnetic run in fifty ended in another state."}, "notes": ["A learned potential took the relaxation's first steps, and DFT finished it. No distortion of lower symmetry was looked for, except any that an order of spins or orbitals brings, so the crystal may be unstable against one.", "The hull is built from a list of measured and predicted phases of these elements, in the same method. Most of those were relaxed by a learned potential and then loosely by DFT, which in a few left the potential's cell as it was.", "In our tests the cohesive energies of 22 transition metals missed by 0.4 eV per atom on average, and a compound carries its elements' errors in proportion.", "The states at the Fermi level are averaged over about 0.1 eV.", "A label such as In1 counts that element's sites, in the structure's order.", "Our list of phases has no other structure of this formula, so none was compared.", "r²SCAN puts the magnetic metals Cr, Fe and Co too low in energy beside many of their compounds, so one that has been made can seem unstable, most of all where that element is among its competing phases. In our tests, the formation energies of CoSb, Co₂P, Zr₂Co, HfCo₂, FeGe, FeSi and Cr₃Si lay about 0.1 to 0.2 eV per atom above measured ones, but those of Pt's alloys with Cr or Fe (CrPt₃, FePt, FePt₃ and Fe₃Pt) lay about as far below.", "r²SCAN can give a metal moments that are too large, or that the real one lacks, and can choose the wrong order."], "structure": {"cell": {"a": 7.441, "b": 3.283, "c": 9.189, "beta": 94.77}, "sites": [["Sc", "2m", 0.3145, 0, 0.1571], ["Zr", "2m", 0.2967, 0, 0.561], ["Co", "2n", 0.4263, 0.5, 0.3673], ["In", "1b", 0, 0.5, 0], ["In", "2n", 0.0439, 0.5, 0.3326], ["In", "2n", 0.3444, 0.5, 0.8574]], "relaxed_in": "r²SCAN", "before_relaxation": {"source": "a calculated one, made by putting other elements into a structure from the Materials Project or the Crystallography Open Database and relaxing it with the learned potential PET-OMat", "space_group": "P2/m", "cell": {"a": 7.473, "b": 3.316, "c": 9.198, "beta": 94.6}, "sites": [["Sc", "2m", 0.3151, 0, 0.164], ["Zr", "2m", 0.3005, 0, 0.5613], ["Co", "2n", 0.4241, 0.5, 0.3684], ["In", "1b", 0, 0.5, 0], ["In", "2n", 0.0416, 0.5, 0.3354], ["In", "2n", 0.3434, 0.5, 0.8575]]}}, "values": {"formation_energy_eV_per_atom": -0.428, "energy_above_hull_meV_per_atom": 0, "cohesive_energy_eV_per_atom": 4.14, "band_gap_eV": 0.0, "states_at_fermi_level_per_eV_per_atom": 0.53, "unenhanced_sommerfeld_coefficient_mJ_per_K2_per_mol_of_atoms": 1.25, "density_g_per_cm3": 7.16, "volume_Å3_per_atom": 20.34, "magnetic_order": "antiferromagnetic", "kind_of_order_is_decided_in_this_method": true, "net_moment_μB_per_formula_unit": 0.0, "dimensions_of_bonding": 3, "is_polar": false, "nearest_neighbours_Å": {"Co–Co": 2.59, "Sc–Co": 2.62, "Zr–Co": 2.66, "Co–In": 2.79, "In–In": 2.97}, "neighbours": {"Sc": "2 Co at 2.62 Å (78° apart), 8 In at 3.03 to 3.23 Å and 2 Sc at 3.28 Å", "Zr": "4 Co (2 at 2.66 and 2 at 2.67 Å), 6 In (2 at 3.16, 2 at 3.17 and 2 at 3.24 Å) and 3 Zr (2 at 3.28 and 1 at 3.31 Å)", "Co": "1 Co at 2.59 Å, 2 Sc at 2.62 Å, 4 Zr (2 at 2.66 and 2 at 2.67 Å) and 2 In at 2.79 and 2.84 Å", "In1": "6 In (2 at 2.97, 2 at 3.05 and 2 at 3.28 Å) and 4 Sc at 3.11 Å", "In2": "1 Co at 2.84 Å, 5 In at 3.05 to 3.28 Å, 2 Sc at 3.14 Å and 4 Zr (2 at 3.16 and 2 at 3.24 Å)", "In3": "1 Co at 2.79 Å, 5 In at 2.97 to 3.35 Å, 4 Sc (2 at 3.03 and 2 at 3.23 Å) and 2 Zr at 3.17 Å"}, "shortest_distances_of_other_pairs_Å": {"Sc–Zr": 3.72}, "lowest_mixture_of_other_formulas": [{"formula": "Zr4Co2In5", "space_group": "P2/m", "share_of_atoms": 0.333, "formation_energy_eV_per_atom": -0.404, "structure_is_from": "the Materials Project"}, {"formula": "ScIn", "space_group": "P4/mmm", "share_of_atoms": 0.242, "formation_energy_eV_per_atom": -0.556, "structure_is_from": "the Materials Project"}, {"formula": "Co2ZrIn", "space_group": "Fm-3m", "share_of_atoms": 0.242, "formation_energy_eV_per_atom": -0.304, "structure_is_from": "the Materials Project"}, {"formula": "ScIn2", "space_group": "Cmmm", "share_of_atoms": 0.182, "formation_energy_eV_per_atom": -0.467, "structure_is_from": "the Materials Project"}], "energy_above_that_mixture_meV_per_atom": 0}, "notes_on_the_results": {"notes": ["The formation energy is relative to hcp Sc (ferromagnetic in r²SCAN, unlike the real metal; the moments lower that metal by about 40 meV per Sc atom), ω-Zr (lower in r²SCAN than its usual form), ferromagnetic fcc Co (lower in r²SCAN than its usual form) and tetragonal In."]}, "run_times": {"relaxation_and_ground_state": ["The learned potential PET-OMat, first guess at the structure, which DFT may not use (11 atoms): 8 s on 4 vCPUs (AMD EPYC).", "r²SCAN single point, 2 runs (11 atoms): 18 s (48 k-points, spin-polarised) and 19 s (192 k-points, light settings) on 4 vCPUs.", "r²SCAN single point, 22 runs (spin-polarised): from 12 s (11 atoms, 192 k-points, light settings) to 45 s (22 atoms, 200 k-points) on 16 vCPUs (AMD EPYC), summing to 9.7 min.", "r²SCAN relaxation, 3 runs (spin-polarised): from 26 s (11 atoms, 160 k-points, 6 steps) to 45 s (11 atoms, 400 k-points, 4 steps) on 16 vCPUs (AMD EPYC), summing to 1.8 min.", "r²SCAN single point with band energies (22 atoms, 200 k-points, bands at 162 k-points, spin-polarised): 99 s on 16 vCPUs (AMD EPYC).", "Together these used 3.5 vCPU-hours."]}}